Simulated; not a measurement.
{"formula": "ZrAu2", "space_group": "I4/mmm", "property": "relaxed structure and ground state", "method": {"name": "r²SCAN0", "program": "dft", "in_general": "The crystal is relaxed with density functional theory in a plane-wave PAW code, using r²SCAN0, a hybrid of r²SCAN with a quarter of exact exchange, with spin. DFT starts from a learned potential's guess (PET-MAD or PET-OMat) where that lies near the starting structure, and from the starting structure too where the guess goes far. A few collinear magnetic orders are tried wherever a moment survives, and the relaxation keeps the starting symmetry unless such an order lowers it. All this is at 0 K, for perfectly ordered crystals, without zero-point energy, spin–orbit coupling, a Hubbard U or long-range dispersion forces. Here r²SCAN relaxes each crystal first and searches its magnetic orders. r²SCAN0 then relaxes it again on a coarser k-mesh, and its energy is corrected to the usual mesh by the change that r²SCAN shows between the two. In HSE06, where we tested it, that leaves an error of about 2 meV per atom in an insulator, and up to 20 in a metal. Where both functionals give a crystal no moments and a gap of over 0.15 eV, and r²SCAN shows that the coarser mesh displaces its structure, that is corrected in the same way.", "caveats": ["In a magnetic alloy or element, r²SCAN0 has several states of the d orbitals, and one of lower symmetry may lie below this one. In our tests in HSE06 one did in four of eight such metals, by 0.04 to 0.21 eV per atom. Opposed spins can themselves lower the symmetry and reach such a state, so the difference between the two orders may be off by as much."]}, "notes": ["In a magnetic alloy or element, r²SCAN0 has several states of the d orbitals, and one of lower symmetry may lie below this one. In our tests in HSE06 one did in four of eight such metals, by 0.04 to 0.21 eV per atom. Opposed spins can themselves lower the symmetry and reach such a state, so the difference between the two orders may be off by as much.", "r²SCAN0 began from r²SCAN's result, and ran on a coarser k-mesh. Its energy is corrected to the usual mesh by the change that r²SCAN shows between the two, which in a metal leaves it uncertain by 5 to 20 meV per atom."], "values": {"volume_Å3_per_atom": 18.52, "density_g_per_cm3": 14.5, "formation_energy_eV_per_atom": -0.656, "band_gap_eV": 0.0, "magnetic_order": "ferrimagnetic", "net_spin_moment_μB_per_formula_unit": 0.07, "largest_atomic_spin_moment_μB": 0.31}, "structure": {"cell": {"a": 3.556, "c": 8.788}, "sites": [["Zr", "2a", 0, 0, 0], ["Au", "4e", 0, 0, 0.3312]], "relaxed_in": "r²SCAN0", "starting_structure": "a calculated one from the Materials Project", "before_relaxation": {"space_group": "I4/mmm", "cell": {"a": 3.57, "c": 8.831}, "sites": [["Zr", "2a", 0, 0, 0], ["Au", "4e", 0, 0, 0.3317]]}}, "notes_on_the_results": {"notes": ["Relaxed ZrAu₂: space group I4/mmm, 3 atoms in the primitive cell, 18.52 Å³ per atom, 14.50 g/cm³", "Neighbours: Zr has 10 Au (2 at 2.91 and 8 at 2.92 Å) and 4 Zr at 3.56 Å. Au has 5 Au (4 at 2.89 and 1 at 2.97 Å) and 5 Zr (1 at 2.91 and 4 at 2.92 Å).", "Formation energy: −0.656 eV per atom, from ω-Zr (space group P6/mmm; r²SCAN0 puts this form 18 meV per atom lower than hcp Zr) and fcc Au (space group Fm-3m).", "Magnetism: undecided, since r²SCAN0 can't rank its best parallel and opposed orders. The results here are for the one that is ferrimagnetic, with a net moment of 0.07 μB per formula unit (μ₀M = 0.015 T). Spins are parallel out to 5.03 Å, and opposed in all of the Zr–Zr pairs at 5.06 Å and in none at 7.11 Å. The moments within atomic spheres, whose radii are about 0.4 of each atom's shortest bond and so grow with it, are Zr 0.31 and −0.24; Au ±0.03 μB. r²SCAN searched the magnetic orders from six collinear starts, and its best with opposed spins was then relaxed in r²SCAN0, as were parallel spins. In r²SCAN0 it lies 6.4 meV per Zr below them, give or take 60 on these k-meshes, which is too little to rank them. The order that can't be ranked against this one has a net moment. In r²SCAN itself, the best order with opposed spins lies 1.2 meV per Zr below parallel spins.", "r²SCAN had relaxed the crystal to 18.76 Å³ per atom.", "Band gap (r²SCAN0): none, so it is a metal."]}, "run_times": {"this_calculation": ["r²SCAN single point, 10 runs: from 4 s (3 atoms, 576 k-points, light settings) to 22 s (6 atoms, 768 k-points, spin-polarised) on 4 vCPUs (AMD EPYC), summing to 1.9 min.", "r²SCAN single point, 2 runs (spin-polarised): 12 s (6 atoms, 2,000 k-points) and 37 s (12 atoms, 144 k-points, light settings) on 16 vCPUs.", "r²SCAN relaxation (3 atoms, 600 k-points, spin-polarised, 5 steps): 12 s on 4 vCPUs (AMD EPYC).", "r²SCAN relaxation (3 atoms, 4,000 k-points, spin-polarised, 4 steps): 16 s on 16 vCPUs (AMD EPYC).", "r²SCAN single point (6 atoms, 288 k-points, spin-polarised, light settings): 19 s on 4 vCPUs (AMD EPYC).", "r²SCAN0 single point, 2 runs (spin-polarised): 2.9 min (3 atoms, 432 k-points) and 4.2 min (6 atoms, 216 k-points) on 16 vCPUs (Intel Xeon).", "r²SCAN0 relaxation, 2 runs (spin-polarised, 5 steps): 4.0 min (3 atoms, 432 k-points) and 9.4 min (6 atoms, 216 k-points) on 16 vCPUs.", "Together these used 6.0 vCPU-hours."]}}